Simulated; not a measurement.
{"material": "amorphous SiO₂/largely crystalline HfO₂ with an oxide layer of 50% V and 50% Y", "family": "dipole layers between amorphous silica and largely crystalline hafnia", "design": {"dopant": "V", "codopant": "Y", "share": 50}, "added_cations_1e14_per_cm2": {"V": 3.63, "Y": 3.63}, "method": "Learned potentials made this structure. NEP89 quenched the two films, and PET-MAD relaxed them, and then, with every mass set to 25 u, melted the middle of the stack at 5000 K, held it at 3200 K for 4.5 ps, cooled it to 1400 K in 9 ps and then to 100 K, and relaxed it. r²SCAN at 500 eV (PAW, Γ point, dipole correction) then relaxed it for up to 12 steps, towards 0.12 eV/Å. Atoms tagged 0 stayed where the potentials put them, and those tagged 2 moved as one body. The undoped stacks' and crystalline oxides' values were calculated beforehand in the DFT code, with the same PAW files. A threshold shift is the vacuum step of a blank, which is the same stack with a layer of HfO₂, less this stack's.", "check_against_measurements": "This method missed its check: for six elements, differences between mean shifts were 0.32 V off, where 0.25 was allowed and predicting no change gives 0.44. That supports a large change's direction, and not its size. The other quantities are unchecked. No measured shift was compared for V. Measured with Y alone, in other stacks: −0.14 V for 0.1 nm of its oxide, and −0.22 V for 0.7 nm (Zheng et al., IEEE Transactions on Electron Devices, 2022).", "limits": "There is no silicon channel, gate metal or fixed charge, and the layer was put at the interface by hand. The potentials have no explicit long-range electrostatics. PET-MAD's energies favour large dipoles more than r²SCAN's do, so it probably exaggerates differences between layers. The slab's free faces can set its gap. The melt's height is fixed by an assumed volume for each oxide, which the added thickness mostly repeats.", "note": "This is one small glass. Its step scatters from glass to glass by 0.6 to 1.2 V, depending on the layer, so only the mean of many is a prediction. A state's shares are as the DFT code divides it among the atoms, and another division would give other shares.", "zero_of_the_shifts": "The blank only adds HfO₂ to HfO₂, which should shift nothing, yet its vacuum step lies 0.26 ± 0.05 V from that of the stack with no layer, for an unknown cause. So the zero of these shifts is unsure by about that much, and those from the blank were mostly more negative than the measured ones. This layer's mean shift is negative from the blank and positive from the stack with no layer, so the calculation doesn't show which way it moves a threshold.", "threshold_shift_of_all_cells_V": {"mean": -0.261, "standard_error": 0.068, "cells": 127, "mean_from_the_stack_with_no_layer": 0.007}, "r2SCAN": {"vacuum_step_hafnia_less_silica_eV": -1.641, "slab_gap_eV": 2.674, "highest_filled_state_shares": {"O": 0.93, "Si": 0.02, "Hf": 0.02, "Y": 0.02, "V": 0.01}, "lowest_empty_state_shares": {"O": 0.27, "Si": 0.0, "Hf": 0.05, "Y": 0.0, "V": 0.67}, "threshold_shift_V": 0.272, "largest_force_left_eV_per_angstrom": 0.089, "dopants": {"V": {"effective_coordination_number": 3.74, "oxygen_bond_angstrom": 1.699, "share_of_its_oxygens_on_Si": 0.25, "share_of_its_oxygens_on_Hf": 0.44}, "Y": {"effective_coordination_number": 4.1, "oxygen_bond_angstrom": 2.172, "share_of_its_oxygens_on_Si": 0.53, "share_of_its_oxygens_on_Hf": 0.32}}, "Si_O_Si_bridges": 41, "oxygens_on_one_Si": 14, "O_O_bonds": 0}, "structure_from_the_learned_potentials": {"cell_angstrom": [10.5, 10.5, 30.0], "elements": "O O Si O O O O Si Si O O Si O O O Si O O Si Si Si O O Si O O O Si O O Si Si O O O O O Si Si O O O Si Si O O Si O O Si O O O O O O O O O Si O Si Si O O O O Si Si O O Si Hf O O O Hf Hf O O O Hf O Hf O Hf Hf O O Hf Hf O O O O Hf O O O O Hf Hf O Hf Hf O O O O O O O O O Hf Hf Hf Hf O O O O O Hf O O Hf O O O O Hf O O O Hf Hf O O O Hf O O O O O O O O Y O V O Y O Y Y O O O O O O V O O V V", "tags": "100010111010110001101101111100110011101101010001000101011110010100001000112212121111212222222122211212122112112211121222122111111112122211221221111111111111111111111111", "positions_angstrom": [[9.642, 2.504, 11.472], [0.514, 7.755, 8.201], [7.578, 5.099, 6.24], [5.448, 2.96, 7.594], [3.144, 0.075, 11.021], [6.96, 9.418, 6.023], [8.4, 9.74, 13.151], [7.8, 4.92, 15.055], [2.59, 0.572, 9.611], [1.35, 4.02, 5.655], [0.772, 1.565, 17.046], [0.034, 3.964, 6.64], [1.198, 1.385, 9.888], [5.372, 9.462, 17.955], [3.249, 5.728, 5.886], [6.077, 6.374, 8.493], [7.47, 6.648, 5.666], [9.869, 6.431, 9.941], [0.76, 2.022, 11.375], [3.808, 7.034, 6.65], [5.782, 4.716, 10.895], [8.078, 5.631, 16.499], [5.039, 7.69, 5.821], [8.016, 2.629, 11.377], [1.057, 8.9, 11.567], [3.602, 2.876, 16.08], [7.568, 2.163, 9.89], [7.264, 10.425, 12.202], [6.71, 7.757, 7.927], [0.316, 5.029, 7.831], [7.895, 0.682, 9.378], [2.073, 10.011, 12.129], [4.504, 6.445, 8.024], [2.979, 3.756, 7.727], [7.128, 4.011, 11.48], [3.153, 9.377, 13.156], [8.429, 8.697, 15.686], [4.164, 3.02, 8.551], [8.698, 9.959, 14.779], [4.121, 5.292, 14.653], [4.05, 3.232, 5.403], [1.971, 6.001, 9.576], [5.555, 2.891, 5.988], [0.84, 0.194, 16.148], [9.461, 0.794, 8.834], [3.743, 1.508, 8.959], [9.966, 0.881, 7.304], [7.321, 1.541, 12.379], [0.534, 10.145, 6.992], [2.902, 4.169, 6.135], [2.411, 9.718, 8.731], [6.168, 6.068, 10.072], [6.595, 4.036, 5.475], [4.878, 5.274, 12.177], [0.008, 2.388, 7.028], [7.917, 10.102, 10.654], [5.815, 9.75, 12.298], [4.984, 7.601, 13.518], [0.327, 6.653, 15.234], [0.559, 6.25, 8.842], [9.084, 4.483, 6.074], [5.199, 6.026, 13.702], [1.488, 8.949, 7.645], [4.66, 3.877, 9.964], [8.576, 0.774, 6.494], [6.12, 1.372, 5.812], [6.996, 5.216, 7.775], [7.029, 0.372, 6.748], [4.741, 9.237, 13.485], [2.605, 8.134, 6.759], [6.599, 0.377, 8.373], [6.583, 7.89, 6.302], [1.313, 2.049, 18.863], [2.8, 8.999, 20.887], [6.448, 5.516, 24.589], [1.529, 0.268, 22.783], [4.185, 3.523, 20.45], [2.64, 9.015, 23.065], [0.403, 3.94, 18.721], [9.306, 3.766, 22.585], [8.245, 5.582, 20.989], [1.766, 5.365, 18.997], [0.37, 0.242, 19.155], [9.523, 3.942, 20.406], [4.006, 2.018, 24.553], [1.435, 9.039, 19.011], [0.053, 0.265, 24.17], [4.059, 0.269, 22.589], [9.254, 2.018, 24.544], [2.643, 2.018, 23.074], [7.89, 5.515, 23.061], [9.253, 5.521, 24.54], [6.449, 9.011, 24.59], [5.365, 9.196, 20.614], [1.197, 2.016, 24.597], [5.304, 0.262, 24.174], [4.056, 3.765, 22.59], [8.116, 8.923, 20.959], [2.87, 1.909, 20.985], [6.775, 3.764, 22.782], [4.213, 7.433, 20.529], [5.303, 7.263, 24.167], [0.024, 2.149, 20.517], [5.304, 3.764, 24.175], [7.892, 2.015, 23.067], [8.478, 2.103, 17.341], [8.159, 4.05, 18.876], [1.526, 3.766, 22.784], [0.338, 5.531, 20.669], [3.212, 7.614, 18.751], [9.303, 7.265, 22.578], [6.776, 0.264, 22.78], [3.21, 5.535, 20.685], [9.171, 4.721, 14.199], [7.034, 2.307, 19.102], [0.051, 3.766, 24.173], [6.915, 8.886, 19.316], [2.64, 5.518, 23.067], [1.196, 5.518, 24.591], [9.308, 0.27, 22.582], [8.062, 2.122, 20.874], [4.054, 7.263, 22.583], [6.448, 2.012, 24.593], [3.992, 0.25, 20.428], [5.736, 6.97, 16.918], [0.553, 7.106, 18.697], [9.411, 0.293, 20.474], [2.885, 0.252, 18.725], [5.432, 4.539, 17.063], [0.667, 9.287, 17.088], [2.881, 3.504, 18.992], [0.051, 7.265, 24.165], [5.309, 1.722, 20.09], [1.523, 7.266, 22.773], [4.006, 9.014, 24.54], [7.89, 9.015, 23.059], [6.785, 5.552, 18.253], [5.839, 6.94, 19.509], [6.774, 7.265, 22.772], [1.198, 9.013, 24.59], [9.558, 7.137, 20.454], [9.255, 9.016, 24.535], [4.004, 5.518, 24.545], [2.717, 5.355, 17.16], [1.692, 3.288, 11.556], [1.106, 0.832, 12.452], [5.82, 4.12, 19.523], [1.135, 5.776, 12.811], [6.71, 5.698, 14.131], [9.656, 7.452, 16.837], [2.26, 0.236, 15.461], [7.336, 1.961, 16.193], [0.086, 8.882, 20.57], [4.101, 0.476, 16.372], [9.297, 7.172, 12.995], [2.557, 5.129, 11.361], [9.673, 8.153, 11.151], [7.617, 0.645, 15.142], [5.128, 10.117, 14.746], [7.201, 3.408, 15.227], [10.152, 0.102, 15.027], [3.599, 8.516, 16.214], [7.818, 0.216, 19.129], [3.928, 4.479, 16.262], [5.982, 1.744, 17.256], [8.272, 7.361, 18.739], [10.291, 6.06, 13.767], [4.514, 8.004, 17.418]]}, "structure_after_r2SCAN": {"cell_angstrom": [10.5, 10.5, 30.0], "elements": "O O Si O O O O Si Si O O Si O O O Si O O Si Si Si O O Si O O O Si O O Si Si O O O O O Si Si O O O Si Si O O Si O O Si O O O O O O O O O Si O Si Si O O O O Si Si O O Si Hf O O O Hf Hf O O O Hf O Hf O Hf Hf O O Hf Hf O O O O Hf O O O O Hf Hf O Hf Hf O O O O O O O O O Hf Hf Hf Hf O O O O O Hf O O Hf O O O O Hf O O O Hf Hf O O O Hf O O O O O O O O Y O V O Y O Y Y O O O O O O V O O V V", "tags": "100010111010110001101101111100110011101101010001000101011110010100001000112212121111212222222122211212122112112211121222122111111112122211221221111111111111111111111111", "positions_angstrom": [[9.612, 2.472, 11.475], [0.514, 7.755, 8.201], [7.578, 5.099, 6.24], [5.448, 2.96, 7.594], [3.113, 0.072, 11.026], [6.96, 9.418, 6.023], [8.275, 9.637, 13.066], [7.674, 4.83, 15.06], [2.585, 0.573, 9.608], [1.35, 4.02, 5.655], [0.527, 1.448, 16.972], [0.034, 3.964, 6.64], [1.185, 1.374, 9.876], [4.996, 9.312, 17.847], [3.249, 5.728, 5.886], [6.077, 6.374, 8.493], [7.47, 6.648, 5.666], [9.866, 6.422, 9.943], [0.729, 2.002, 11.361], [3.808, 7.034, 6.65], [5.766, 4.702, 10.887], [7.863, 5.538, 16.516], [5.039, 7.69, 5.821], [7.989, 2.609, 11.367], [0.997, 8.892, 11.502], [3.37, 2.816, 16.017], [7.57, 2.167, 9.867], [7.164, 10.391, 12.142], [6.71, 7.757, 7.927], [0.316, 5.029, 7.831], [7.893, 0.684, 9.363], [2.014, 9.986, 12.097], [4.504, 6.445, 8.024], [2.979, 3.756, 7.727], [7.106, 3.993, 11.483], [3.066, 9.304, 13.116], [8.188, 8.609, 15.597], [4.164, 3.02, 8.551], [8.507, 9.862, 14.697], [4.036, 5.216, 14.619], [4.05, 3.232, 5.403], [1.961, 5.997, 9.594], [5.555, 2.891, 5.988], [0.62, 0.078, 16.08], [9.461, 0.794, 8.834], [3.743, 1.508, 8.959], [9.966, 0.881, 7.304], [7.264, 1.502, 12.332], [0.534, 10.145, 6.992], [2.902, 4.169, 6.135], [2.411, 9.718, 8.731], [6.165, 6.059, 10.073], [6.595, 4.036, 5.475], [4.845, 5.24, 12.158], [0.008, 2.388, 7.028], [7.843, 10.089, 10.615], [5.711, 9.735, 12.291], [4.907, 7.539, 13.489], [0.226, 6.552, 15.357], [0.559, 6.25, 8.842], [9.084, 4.483, 6.074], [5.126, 5.966, 13.687], [1.488, 8.949, 7.645], [4.663, 3.865, 9.951], [8.576, 0.774, 6.494], [6.12, 1.372, 5.812], [6.996, 5.216, 7.775], [7.029, 0.372, 6.748], [4.645, 9.171, 13.468], [2.605, 8.134, 6.759], [6.599, 0.377, 8.373], [6.583, 7.89, 6.302], [0.951, 1.93, 18.813], [2.39, 8.903, 20.819], [6.021, 5.409, 24.508], [1.102, 0.161, 22.702], [3.801, 3.421, 20.369], [2.213, 8.908, 22.984], [0.049, 3.828, 18.646], [8.878, 3.659, 22.504], [7.836, 5.484, 20.878], [1.413, 5.242, 18.9], [-0.035, 0.136, 19.078], [9.15, 3.828, 20.331], [3.578, 1.911, 24.473], [1.063, 8.951, 18.969], [-0.374, 0.158, 24.09], [3.632, 0.162, 22.508], [8.827, 1.911, 24.464], [2.216, 1.911, 22.993], [7.462, 5.408, 22.98], [8.825, 5.414, 24.46], [6.022, 8.904, 24.509], [4.96, 9.106, 20.519], [0.769, 1.909, 24.516], [4.877, 0.155, 24.093], [3.629, 3.658, 22.509], [7.7, 8.816, 20.883], [2.452, 1.806, 20.901], [6.348, 3.656, 22.702], [3.826, 7.341, 20.446], [4.876, 7.156, 24.087], [-0.382, 2.035, 20.449], [4.876, 3.657, 24.094], [7.464, 1.908, 22.986], [8.236, 1.938, 17.314], [7.803, 3.895, 18.796], [1.099, 3.659, 22.703], [-0.049, 5.418, 20.596], [2.856, 7.579, 18.674], [8.876, 7.158, 22.497], [6.349, 0.157, 22.699], [2.812, 5.435, 20.578], [9.076, 4.667, 14.251], [6.642, 2.194, 19.023], [-0.376, 3.659, 24.092], [6.519, 8.78, 19.232], [2.212, 5.41, 22.987], [0.768, 5.411, 24.51], [8.88, 0.162, 22.502], [7.644, 1.995, 20.801], [3.627, 7.156, 22.503], [6.021, 1.905, 24.513], [3.59, 0.152, 20.367], [5.416, 6.805, 16.879], [0.208, 7.006, 18.648], [9.006, 0.18, 20.394], [2.514, 0.139, 18.662], [5.264, 4.345, 17.028], [0.396, 9.195, 17.027], [2.516, 3.384, 18.909], [-0.376, 7.158, 24.084], [4.886, 1.618, 19.95], [1.095, 7.159, 22.692], [3.579, 8.907, 24.459], [7.462, 8.908, 22.979], [6.486, 5.45, 18.251], [5.466, 6.833, 19.468], [6.346, 7.158, 22.691], [0.77, 8.906, 24.509], [9.18, 7.031, 20.39], [8.828, 8.909, 24.454], [3.577, 5.411, 24.464], [2.586, 5.294, 17.162], [1.665, 3.267, 11.532], [1.064, 0.808, 12.434], [5.463, 4.031, 19.52], [1.144, 5.638, 12.961], [6.635, 5.647, 14.115], [9.351, 7.358, 16.792], [2.04, 0.096, 15.399], [7.141, 1.85, 16.124], [-0.319, 8.787, 20.512], [3.859, 0.365, 16.332], [9.357, 7.117, 13.05], [2.502, 5.121, 11.397], [9.613, 8.108, 11.178], [7.441, 0.566, 15.034], [4.982, 10.004, 14.772], [7.055, 3.322, 15.194], [9.962, -0.013, 14.936], [3.303, 8.306, 16.053], [7.417, 0.103, 19.052], [3.757, 4.392, 16.219], [5.742, 1.604, 17.136], [7.91, 7.282, 18.67], [10.268, 5.962, 13.862], [4.152, 7.832, 17.313]]}, "run_times": ["melt and quench of 2 cells with the learned potential PET-MAD, 64 runs (168 atoms): 2,280 to 5,525 s each on 4 vCPUs (AMD EPYC, Intel Xeon).", "r²SCAN relaxation, 128 runs (168 atoms): 89 to 735 s each on 16 vCPUs (AMD EPYC, Intel Xeon).", "HSE06 single point, 4 runs (168 atoms): 454 to 712 s each on 16 vCPUs (AMD EPYC)."]}